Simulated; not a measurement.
{"formula": "HoAl3(BO3)4", "space_group": "R32", "property": "point defect", "of": {"defect": "Si on Al's site"}, "method": {"name": "HSE06 supercell at one k-point, with the atoms held where r²SCAN left them after a search in PBEsol, and corrected for its size", "program": "VASP 6.6.1, with our DFT code for the band gap and the permittivities, and pydefect 0.10.1 for the correction"}, "notes": ["Charges from +1 to −1 were calculated, in a supercell of 120 atoms whose images lie 11.0 Å apart. There, at one mean-value k-point, away from Γ, VASP relaxed eleven defect structures with PBEsol, and then, with r²SCAN, the best at each charge that the defect held. A relaxation stops, often at its first step in the second functional, once it is predicted to gain under 4 meV more in the first or 8 meV in the second, and that gain is counted. One that runs out of steps may have up to 50 meV left. The size correction (after Kumagai and Oba) uses a static permittivity of 9.7 to 11.0 by axis.", "Only the nearest neighbours are listed, so longer bonds may be left out.", "The remaining notes are on the crystal's structure and ground state.", "Ho is calculated as trivalent, with its 4f electrons held in the core, so their moment and levels are left out. Its PAW file is pslibrary's, regenerated with an added f projector that was set by agreement with VASP.", "The gap in r²SCAN is usually too narrow, but the 4f levels that are left out, above all Pr's and Tb's, can really lie inside a wide gap, and make the real one narrower still."], "caution": "Some of these results are doubtful; see the notes after them.", "structure": {"cell": {"a": 9.276, "c": 7.208}, "sites": [["Ho", "3a", 0, 0, 0], ["Al", "9d", 0.5556, 0, 0], ["B", "3b", 0, 0, 0.5], ["B", "9e", 0.4433, 0, 0.5], ["O", "9e", 0.5916, 0, 0.5], ["O", "9e", 0.8512, 0, 0.5], ["O", "18f", 0.033, 0.2164, 0.1872]], "relaxed_in": "r²SCAN", "starting_structure": "a measured one from the Crystallography Open Database"}, "values": {"host_band_gap_eV": 7.53, "stable_charges": [1, 0, -1], "transition_levels": [{"charges": "+1/0", "above_valence_band_eV": 6.35, "below_conduction_band_eV": 1.17}, {"charges": "0/-1", "above_valence_band_eV": 6.49, "below_conduction_band_eV": 1.04}]}, "ground_state": {"method": "r²SCAN", "program": "our DFT code", "energy_above_hull_meV_per_atom": 0, "magnetic_order_without_4f_moments": "none"}, "notes_on_the_results": {"notes": ["VASP then ran HSE06 on three of the defect's structures and on the perfect cell, with the atoms held. Those are the states that were stable in r²SCAN or might become so, and the hybrid hasn't tested any other charge. The valence-band top is the perfect cell's highest level, moved by r²SCAN's step from its k-point to the true top, and the gap of 7.5 eV is HSE06's by our DFT code. The 4f electrons of Ho are held in the core, so any band edge, level or trapping that they would bring is left out.", "As the Fermi level rises through the gap, the defect's charge goes from +1 to 0, then −1. (+1/0) lies 6.35 eV above the valence-band top and 1.17 eV below the conduction-band bottom. (0/−1) lies 6.49 eV above the valence-band top and 1.04 eV below the conduction-band bottom.", "Counting from the valence-band top, the study from r²SCAN's energies, in the same gap, has (+1/0) at 6.31 eV; (0/−1) at 6.61 eV.", "At a charge of +1, it has 6 O at 1.77 to 1.83 Å, where Al had 6 O at 1.86 to 1.93 Å. At a charge of 0, with one unpaired electron and 77% of the atoms' spin on one Ho and one B, it has 6 O at 1.75 to 1.86 Å, where Al had 6 O at 1.86 to 1.93 Å. At a charge of −1, it has 6 O at 1.72 to 1.88 Å, where Al had 6 O at 1.86 to 1.93 Å.", "The charge 0 is stable by only 0.07 eV, which is within this method's error, so it may not be stable at all. In the study in r²SCAN, the last electron at a charge of −1 is bound hardly more deeply, if at all, than one that traps itself in the perfect crystal, which gains 1.22 eV with its self-interaction avoided. So it may belong or pass to the host, and that charge may not be stable. HSE06 often makes so wide a gap too narrow, by a few tenths of an eV or, in the widest, by over 2 eV, so levels may lie further from one edge or both than is given, and one just inside the true gap may be missed."], "on_the_method": {"known_error": "Twenty donors' levels were 0.13 eV from measured ones on average, but the eight deeper than 0.1 eV were 0.3 off and the worst 1.2."}}, "run_times": {"this_property": ["Our DFT code, r²SCAN single point (20 atoms, 4×4×4 k-mesh): 17 s on 4 vCPUs (Intel Xeon).", "Our DFT code, HSE06 single point with band energies (20 atoms, 28 k-points, bands at 4 k-points): 47 s on 16 vCPUs (Intel Xeon).", "Our DFT code, r²SCAN single point with band energies (20 atoms, 100 k-points, bands at 4 k-points): 16 s on 4 vCPUs (Intel Xeon).", "Our DFT code, r²SCAN DFPT Γ-point phonons, permittivity and Born charges with their ground state (20 atoms, 4×4×4 k-mesh): 4.5 min on 16 vCPUs (AMD EPYC).", "pydefect, finite-size charge corrections, 12 runs: 2 to 3 s each on 4 vCPUs, summing to 30 s.", "Its runs, timed or not, include those on the perfect crystal, and the semilocal search for the defect's structures."]}}